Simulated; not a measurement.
{"material": "amorphous In₆₅Sn₃₅ oxide", "nominal_atomic_percent": {"In": 24.3, "O": 62.62, "Sn": 13.08}, "how_its_cells_were_made": "The learned potential PET-MAD-S 1.6 cooled 6 melts of about 99 atoms (starting temperature 3600 to 4200 K) at 80 to 92 K/ps, with its pressure corrected to DFT's, to 45% of their starting temperature, and then to 300 K in a few ps. VASP, in r²SCAN+rVV10 without spin, then relaxed each glass's atoms and volume at 0 K. Springs kept the hot anions from pairing. So fast a quench leaves more disorder than a real glass has, and the composition may really crystallise or unmix.", "cell": "Number 1 of 6. One cell's values scatter about the glass's.", "atoms_in_the_cell": {"In": 24, "O": 62, "Sn": 13}, "structure": {"method": "A learned potential's quench, last relaxed in r²SCAN+rVV10 by our DFT code.", "cubic_cell_side_angstrom": 10.967, "positions_angstrom": {"In": [[8.44, 7.52, 6.5], [9.44, 4.08, 7.1], [0.89, 3.9, 4.41], [5.27, 8.23, 5.75], [10.35, 7.79, 9.13], [3.51, 1.43, 9.92], [7.48, 5.7, 9.72], [2.46, 2.46, 1.82], [1.71, 4.25, 9.78], [3.69, 5.47, 3.67], [4.68, 4.72, 0.48], [6.52, 7.29, 2.22], [0.56, 10.35, 10.49], [10.25, 9.16, 2.31], [4.13, 6.62, 8.69], [0.71, 1.65, 7.53], [5.94, 10.21, 8.07], [2.67, 0.87, 4.81], [1.38, 6.29, 6.73], [5.01, 10.8, 2.41], [3.29, 3.5, 6.7], [9.38, 6.16, 1.08], [8.18, 4.26, 3.85], [7.77, 9.45, 0.18]], "O": [[9.41, 0.07, 3.85], [8.18, 1.93, 9.74], [2.61, 7.12, 2.52], [5.48, 5.76, 9.9], [6.85, 2.92, 2.72], [8.77, 4.48, 10.94], [2.17, 4.31, 2.74], [9.9, 8.97, 10.93], [7.02, 9.15, 6.4], [9.23, 8.5, 4.75], [7.8, 10.03, 9.17], [10.56, 7.56, 6.94], [7.58, 4.19, 8.11], [5.14, 3.65, 7.72], [8.14, 5.93, 2.72], [2.86, 5.81, 10.82], [10.75, 3.83, 8.8], [7.26, 3.13, 5.42], [1.42, 10.84, 6.42], [9.46, 10.22, 6.76], [8.01, 5.59, 5.75], [5.19, 5.66, 2.2], [6.34, 8.42, 3.95], [6.36, 0.32, 4.04], [8.57, 6.93, 8.52], [5.54, 6.52, 7.04], [1.62, 2.49, 5.82], [0.75, 3.04, 0.36], [5.32, 0.91, 9.26], [7.07, 1.05, 7.38], [5.03, 4.28, 4.88], [3.88, 7.29, 4.68], [0.09, 10.96, 1.47], [3.37, 3.16, 0.09], [8.16, 9.16, 2.25], [4.91, 8.68, 9.4], [3.5, 10.17, 3.84], [6.64, 0.24, 0.99], [0.13, 6.27, 10.47], [1.96, 8.77, 0.33], [6.12, 3.24, 10.69], [7.63, 7.24, 0.33], [2.45, 5.08, 5.36], [1.27, 1.66, 3.32], [1.76, 8.32, 5.86], [0.49, 9.46, 8.59], [2.37, 7.57, 8.3], [2.63, 5.06, 8.06], [9.71, 2.01, 7.0], [2.68, 10.53, 9.41], [4.19, 1.81, 3.03], [10.82, 4.97, 5.92], [10.88, 7.14, 2.1], [3.56, 0.27, 0.8], [2.35, 2.42, 8.53], [4.3, 1.76, 5.79], [10.01, 3.26, 3.57], [4.22, 9.7, 6.89], [9.19, 1.99, 1.17], [5.12, 8.91, 1.37], [0.7, 9.43, 3.84], [10.59, 0.99, 9.39]], "Sn": [[7.21, 2.11, 0.92], [10.32, 1.41, 2.74], [9.95, 2.84, 10.39], [10.87, 9.32, 5.75], [3.82, 9.4, 10.88], [5.69, 2.27, 4.39], [7.77, 9.85, 4.25], [6.46, 2.48, 8.71], [8.86, 0.51, 8.15], [2.49, 8.49, 3.94], [2.37, 9.45, 7.68], [6.3, 4.74, 6.43], [1.53, 6.89, 0.88]]}}, "density": {"method": "The volume that VASP's r²SCAN+rVV10 gave after the learned potential's quench.", "known_error": "It was 4% from the measured density (root mean square) in 45 oxide glasses and dense films.", "g_per_cm3": 6.66}, "thermal_conductivity": {"method": "Calculated by the harmonic theory of Allen and Feldman, in r²SCAN+rVV10 without spin, by our plane-wave PAW DFT code. That relaxed the cell's atoms again at its volume, to 0.003 eV/Å, and found its force constants by perturbation theory, at 500 eV and Γ. They were interpolated to 4×4×4 wavevectors, with the long-ranged forces of the Born charges. A mode's diffusivity sums its couplings to the others by the heat flux, and we gave that sum's delta function a Gaussian's standard deviation of 1 meV, which is four spacings of the lower half of the modes. The modes have Bose–Einstein statistics, and the structure is frozen at every temperature. Anharmonicity, the long free paths of sound waves, any electrons' heat and a film's interfaces are left out.", "known_error": "It usually reads low, and it failed its check on films. For about 55 bulk oxide glasses at room temperature, it gave a median 0.8 of the measured value, and 0.65 to 1.1 for eight in ten. About a quarter of those were measured as diffusivities, which we multiplied by our own heat capacities. For 19 oxide and nitride films the median was 0.8 too, but that range was 0.5 to 1.6, and it predicted the changes between one laboratory's films no better than assuming none. In–Zn and In–Ga–Zn oxides read 0.45 to 0.75, and no oxide of Hf or Zr could be checked. Other temperatures are nearly unchecked, and the cold values can be much lower still, as Si₃N₄'s was at 100 K.", "cautions": ["Some of these results are doubtful; see the notes after them."], "at_300_k_w_per_m_k": 0.782, "along_x_y_and_z_at_300_k_w_per_m_k": [0.828, 0.763, 0.755], "by_temperature_w_per_m_k": {"100 K": 0.445, "150 K": 0.58, "200 K": 0.673, "250 K": 0.737, "300 K": 0.782, "400 K": 0.836, "500 K": 0.866, "600 K": 0.883}, "notes_on_the_results": {"cautions": ["In this cell, the Bragg reflections are near or over our limit for a glass, so there may be some crystalline order."]}}, "dielectric_response": {"method": "Perturbation theory in r²SCAN+rVV10 by our DFT code, on a shifted 2×2×2 mesh, with the ions' part from the harmonic modes at Γ. One soft mode can dominate that part in a cell.", "known_error": "These weren't themselves checked against measurements. In 356 oxide cells both constants were a median 2% above those of a method in VASP, whose static constant erred by about 25% against measured oxides. That one was 1.6 to 1.8 times too high for five of nine films with much La or Zr, and only 0.4 to 0.6 of the four highest measured constants, those of Nb₂O₅, SrTa₂O₆, LaLuO₃ and a bismuth borate.", "electronic_dielectric_constant": 4.36, "static_dielectric_constant": 14.8, "mean_born_charges_e": {"In": 3.29, "O": -2.11, "Sn": 3.98}}, "run_times": ["r²SCAN+rVV10 relaxation, perturbation theory with a field and Allen–Feldman sums in our DFT code (99 atoms): 726 s on 16 vCPUs (AMD EPYC)."]}